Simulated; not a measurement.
{"formula": "C30H28Co2N6O10", "space_group": "P-1", "property": "surface energy and band edges", "of": {"face": "(0 0 1)", "termination": "N, with 2 H at 0.28 Å beneath it as cut"}, "method": {"name": "r²SCAN+rVV10 on a slab, with HSE06 for the band edges that are marked so", "program": "dft", "known_error": "Magnets with a gap are untested, and on ten faces of other crystals ionisation energies were on average 0.8 eV too low in r²SCAN and 0.4 eV off in HSE06, and up to 1.7 and 1.1 too low."}, "notes": ["The slab was started in the crystal's magnetic order, and no other was tried at the face.", "The band edges are the crystal's own, and leave out the face's states in the gap.", "Layers, chains or molecules can stay where the learned potential left them, with forces under the limit, so the outer atoms' moves are unsure.", "The moments are sizes, for each element's outermost atoms, however deep those lie. Each is within a sphere whose radius is about 0.4 of its atom's shortest bond, so a change in that bond at the face changes the value by that alone.", "The cut breaks 3.1 N–Co (2.18 Å) bonds per nm², for the two new faces together.", "The slab's atoms weren't shaken in DFT, so any distortion that orders the orbitals at the face may have been missed. In our tests with a U on six faces whose ions have a choice of orbitals, shaking lowered two surface energies, by 12 and 23%.", "The slab is bare and stoichiometric. A learned potential (PET-OMat) chose its cut and starting positions, from which r²SCAN+rVV10 relaxed it, with its middle held. A reconstruction may have been missed.", "The remaining notes are on the crystal's structure and ground state.", "Without a U, the gap in r²SCAN+rVV10 of a compound with moments on an open d shell can be several times too narrow.", "r²SCAN+rVV10 can choose the wrong magnetic order, or give one to a crystal that really has none."], "caution": "The crystal's structure or ground state is in some doubt; see the notes after the results.", "values": {"surface_energy_J_per_m2": 0.27, "ionisation_energy_eV": 5.66, "electron_affinity_eV": 3.8, "ionisation_energy_hse06_eV": 6.72, "electron_affinity_hse06_eV": 3.02, "gap_at_face_eV": 1.64, "filled_surface_states_above_valence_top_eV": 0.11, "empty_surface_states_below_conduction_bottom_eV": 0.11, "tensile_surface_stress_averaged_over_directions_N_per_m": 0.5, "outer_atoms_move_out_from_slab_middle_A": {"N": 0.2}, "moment_within_spheres_of_topmost_atoms_μB": {"Co": 2.48}, "their_moment_within_spheres_in_the_crystal_μB": {"Co": 2.54}}, "structure": {"cell": {"a": 6.49, "b": 10.105, "c": 12.09, "alpha": 108.7, "beta": 102.52, "gamma": 100.74}, "sites": [["N", "2i", 0.1379, 0.4656, 0.3458], ["N", "2i", 0.1712, 0.745, 0.0346], ["N", "2i", 0.3257, 0.6424, 0.5219], ["H", "2i", -0.0223, 0.168, 0.7819], ["H", "2i", 0.0794, 0.6762, 0.0634], ["H", "2i", 0.0969, 0.295, 0.4139], ["H", "2i", 0.1292, 0.8406, 0.0572], ["H", "2i", 0.2453, 0.6835, 0.3565], ["H", "2i", 0.2008, 0.9746, 0.5946], ["H", "2i", 0.2314, 0.2049, 0.1317], ["H", "2i", 0.2431, 0.1517, 0.4951], ["H", "2i", 0.3355, 0.5184, 0.6365], ["H", "2i", 0.3547, 0.8155, 0.6806], ["H", "2i", 0.3982, 0.3537, 0.147], ["H", "2i", 0.3628, 0.5559, 0.0957], ["H", "2i", 0.3951, 0.2182, 0.3377], ["H", "2i", 0.482, 0.986, 0.0912], ["Co", "2i", 0.032, 0.6428, 0.8368], ["C", "2i", 0.0762, 0.9422, 0.8348], ["C", "2i", 0.1527, 0.1857, 0.8175], ["C", "2i", 0.1667, 0.4089, 0.4351], ["C", "2i", 0.2081, 0.4411, 0.8347], ["C", "2i", 0.2358, 0.607, 0.4011], ["C", "2i", 0.2317, 0.077, 0.8433], ["C", "2i", 0.2838, 0.5174, 0.5452], ["C", "2i", 0.2985, 0.3183, 0.8405], ["C", "2i", 0.3315, 0.9848, 0.5525], ["C", "2i", 0.3552, 0.0845, 0.4962], ["C", "2i", 0.3967, 0.7695, 0.09], ["C", "2i", 0.446, 0.7879, 0.6143], ["C", "2i", 0.4567, 0.0987, 0.888], ["C", "2i", 0.4762, 0.8992, 0.5571], ["C", "2i", 0.4759, 0.6598, 0.1153], ["O", "2i", 0.0169, 0.4361, 0.8465], ["O", "2i", 0.1108, 0.0524, 0.1547], ["O", "2i", 0.1502, 0.8318, 0.8209], ["O", "2i", 0.2441, 0.2976, 0.119], ["O", "2i", 0.3161, 0.5521, 0.8241]], "relaxed_in": "r²SCAN+rVV10", "starting_structure": "a measured one from the Crystallography Open Database", "slab": {"atoms": 152, "thickness_A": 21.9, "surface_cell": {"a": 6.49, "b": 10.11, "gamma": 100.7}}}, "ground_state": {"method": "r²SCAN+rVV10", "program": "dft", "energy_above_hull_meV_per_atom": 167, "magnetic_order": "antiferromagnetic", "kind_of_order_is_decided_in_this_method": false}, "notes_on_the_results": {"notes": ["The remaining notes are on the crystal's structure and ground state.", "The magnetic order is undecided, since the lowest states are too close to rank with confidence."]}, "run_times": {"this_property": ["The learned potential PET-OMat, first guess at the structure, which DFT may not use (76 atoms): 27 s on 4 vCPUs (Intel Xeon).", "The learned potential PET-OMat, screening and relaxations of candidate slabs, 6 runs: from 9 s (at most 96 atoms) to 20 min (at most 200 atoms, 8 faces) on 16 vCPUs, summing to 45 min.", "r²SCAN+rVV10 relaxation in a fixed cell, 6 runs (spin-polarised, cell with vacuum): from 3.0 min (152 atoms, 6 k-points, 8 steps) to 9.8 min (228 atoms, 4 k-points, 18 steps) on 16 vCPUs, summing to 34 min.", "r²SCAN+rVV10 single point, 13 runs (spin-polarised): from 30 s (76 atoms, 4 k-points, cell with vacuum) to 3.4 min (228 atoms, 4 k-points, cell with vacuum) on 16 vCPUs (AMD EPYC), summing to 21 min.", "r²SCAN+rVV10 single point with band energies, 4 runs (spin-polarised): from 37 s (76 atoms, 12 k-points, bands at 1 k-point) to 7.2 min (228 atoms, 4 k-points, bands at 14 k-points, cell with vacuum) on 16 vCPUs (AMD EPYC), summing to 17 min.", "HSE06 single point with band energies (76 atoms, 12 k-points, bands at 3 k-points, spin-polarised): 2.0 min on 32 vCPUs (AMD EPYC).", "HSE06 single point, 3 runs (spin-polarised, cell with vacuum): from 2.4 min (76 atoms, 4 k-points) to 5.8 min (152 atoms, 2 k-points) on 16 vCPUs, summing to 14 min.", "Together these used 36 vCPU-hours.", "These runs were for 3 cuts of its faces together."]}}